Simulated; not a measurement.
{"material": "amorphous SiO₂/largely crystalline HfO₂ with an oxide layer of 75% B and 25% Ag", "family": "dipole layers between amorphous silica and largely crystalline hafnia", "design": {"dopant": "Ag", "codopant": "B", "share": 75}, "added_cations_1e14_per_cm2": {"Ag": 1.81, "B": 5.44}, "method": "Learned potentials made this structure. NEP89 quenched the two films, and PET-MAD relaxed them, and then, with every mass set to 25 u, melted the middle of the stack at 5000 K, held it at 3200 K for 4.5 ps, cooled it to 1400 K in 9 ps and then to 100 K, and relaxed it. r²SCAN at 500 eV (PAW, Γ point, dipole correction) then relaxed it for up to 12 steps, towards 0.12 eV/Å. Atoms tagged 0 stayed where the potentials put them, and those tagged 2 moved as one body. The undoped stacks' and crystalline oxides' values were calculated beforehand in the DFT code, with the same PAW files. A threshold shift is the vacuum step of a blank, which is the same stack with a layer of HfO₂, less this stack's.", "check_against_measurements": "This method missed its check: for six elements, differences between mean shifts were 0.32 V off, where 0.25 was allowed and predicting no change gives 0.44. That supports a large change's direction, and not its size. The other quantities are unchecked. No measured shift was compared for Ag. No measured shift was compared for B.", "limits": "There is no silicon channel, gate metal or fixed charge, and the layer was put at the interface by hand. The potentials have no explicit long-range electrostatics. PET-MAD's energies favour large dipoles more than r²SCAN's do, so it probably exaggerates differences between layers. The slab's free faces can set its gap. The melt's height is fixed by an assumed volume for each oxide, which the added thickness mostly repeats.", "note": "This is one small glass. Its step scatters from glass to glass by 0.6 to 1.2 V, depending on the layer, so only the mean of many is a prediction. A state's shares are as the DFT code divides it among the atoms, and another division would give other shares.", "zero_of_the_shifts": "The blank only adds HfO₂ to HfO₂, which should shift nothing, yet its vacuum step lies 0.26 ± 0.05 V from that of the stack with no layer, for an unknown cause. So the zero of these shifts is unsure by about that much, and those from the blank were mostly more negative than the measured ones.", "threshold_shift_of_all_cells_V": {"mean": -0.613, "standard_error": 0.095, "cells": 127, "mean_from_the_stack_with_no_layer": -0.352}, "r2SCAN": {"vacuum_step_hafnia_less_silica_eV": -2.439, "slab_gap_eV": 3.088, "highest_filled_state_shares": {"O": 0.36, "Si": 0.01, "Hf": 0.01, "B": 0.0, "Ag": 0.61}, "lowest_empty_state_shares": {"O": 0.41, "Si": 0.0, "Hf": 0.58, "B": 0.0, "Ag": 0.0}, "threshold_shift_V": 0.494, "largest_force_left_eV_per_angstrom": 0.105, "dopants": {"Ag": {"effective_coordination_number": 2.88, "oxygen_bond_angstrom": 2.333, "share_of_its_oxygens_on_Si": 0.43, "share_of_its_oxygens_on_Hf": 0.86}, "B": {"effective_coordination_number": 2.8, "oxygen_bond_angstrom": 1.351, "share_of_its_oxygens_on_Si": 0.06, "share_of_its_oxygens_on_Hf": 0.88}}, "Si_O_Si_bridges": 47, "oxygens_on_one_Si": 3, "O_O_bonds": 0}, "structure_from_the_learned_potentials": {"cell_angstrom": [10.5, 10.5, 29.0], "elements": "O O O O O Si Si O Si Si Si Si O O O O O O Si O O O Si O Si Si O Si Si O O O O O O Si O O O O Si O O O O Si Si Si O O O Si Si Si O O O O O O O Si O O O Si O O Si Si O O Hf Hf O Hf Hf O Hf O O O O O Hf O O O O Hf O O Hf Hf Hf Hf Hf O Hf O O Hf Hf O O O O O O O O Hf O O Hf O Hf O O O O O Hf O O Hf O O O O O Hf O O O O Hf O Hf O O O Hf O O B Ag B O B Ag O O O O O B B O B O O", "tags": "111000101010110100111100010011000101110011101011010100111101110001110000212121122211121111122121111122212111222222222221211111122122211121121222111111111111111111", "positions_angstrom": [[7.647, 0.673, 10.151], [1.301, 7.893, 9.924], [9.97, 8.728, 12.878], [3.056, 2.138, 5.497], [9.836, 2.84, 7.79], [6.588, 8.017, 8.747], [9.224, 7.998, 11.633], [6.633, 6.939, 7.543], [2.822, 8.24, 9.528], [5.746, 5.693, 7.055], [5.939, 3.554, 11.59], [9.728, 3.36, 6.236], [9.316, 9.244, 10.578], [3.871, 1.372, 13.406], [7.892, 8.933, 8.592], [2.803, 0.365, 11.252], [4.562, 0.267, 6.664], [6.863, 2.815, 7.73], [6.544, 6.634, 11.61], [2.044, 2.642, 12.199], [7.077, 2.481, 12.05], [6.386, 7.256, 10.129], [1.737, 2.535, 6.331], [1.404, 1.349, 7.407], [3.181, 6.99, 6.91], [0.694, 6.397, 10.136], [0.522, 5.616, 8.739], [4.098, 9.515, 7.531], [9.706, 10.34, 13.083], [4.039, 9.319, 13.095], [2.936, 9.624, 8.683], [5.341, 8.984, 8.42], [10.031, 4.957, 6.361], [0.292, 0.687, 12.253], [1.696, 6.51, 6.509], [1.482, 1.361, 11.365], [3.769, 8.17, 10.808], [2.689, 7.118, 13.0], [3.284, 7.019, 8.545], [5.412, 4.876, 8.416], [4.072, 0.249, 12.317], [0.74, 1.633, 9.895], [6.647, 5.023, 11.523], [1.871, 3.975, 7.099], [4.706, 3.566, 12.599], [6.883, 3.196, 6.135], [1.888, 5.722, 12.754], [3.303, 2.958, 13.336], [3.531, 8.483, 6.408], [2.742, 4.602, 13.476], [0.426, 2.668, 5.375], [3.951, 7.891, 12.381], [5.512, 3.273, 8.53], [0.095, 1.511, 8.362], [9.8, 6.681, 10.89], [7.811, 7.448, 12.207], [1.602, 5.532, 11.171], [0.906, 2.428, 18.12], [6.562, 4.777, 6.006], [5.584, 0.311, 11.675], [8.155, 0.219, 12.702], [8.601, 10.098, 9.412], [9.449, 0.382, 8.265], [4.343, 6.039, 6.33], [8.344, 2.953, 5.528], [7.097, 0.906, 11.669], [5.484, 2.998, 10.11], [5.276, 6.981, 12.562], [0.892, 5.282, 7.201], [4.426, 1.811, 6.288], [4.299, 2.592, 7.711], [5.72, 2.302, 5.44], [7.307, 1.825, 23.195], [0.276, 3.809, 19.389], [2.054, 0.681, 23.614], [0.234, 0.784, 19.411], [3.807, 1.832, 23.194], [7.305, 5.4, 18.279], [0.137, 9.35, 16.149], [2.051, 5.935, 23.622], [0.304, 3.085, 21.616], [9.054, 8.375, 23.564], [2.464, 4.682, 17.39], [6.654, 8.396, 18.82], [2.562, 2.614, 16.853], [5.559, 0.681, 23.618], [8.983, 4.68, 20.03], [1.92, 9.248, 19.882], [3.656, 8.929, 17.494], [8.15, 9.558, 18.283], [0.584, 3.036, 15.629], [0.302, 5.61, 21.808], [3.802, 7.085, 23.192], [3.966, 1.384, 19.671], [9.055, 9.743, 22.086], [3.874, 5.05, 19.027], [7.18, 6.841, 19.829], [4.929, 10.046, 19.928], [7.405, 3.441, 19.418], [2.565, 6.764, 19.268], [9.052, 5.933, 23.625], [0.304, 1.828, 23.195], [5.556, 9.746, 22.089], [5.659, 4.316, 20.022], [5.554, 5.937, 23.622], [2.069, 1.294, 20.11], [7.064, 6.366, 16.227], [2.057, 4.396, 20.039], [7.307, 0.36, 21.797], [5.554, 3.123, 23.569], [9.055, 3.12, 23.578], [2.054, 9.749, 22.086], [2.051, 8.376, 23.558], [0.303, 8.336, 21.605], [7.305, 7.082, 23.194], [0.303, 0.363, 21.8], [9.054, 4.492, 22.103], [7.314, 3.083, 21.616], [5.55, 8.377, 23.564], [0.638, 8.064, 17.636], [3.805, 8.337, 21.606], [6.191, 1.737, 19.221], [0.771, 7.642, 19.479], [9.052, 7.289, 19.033], [5.113, 6.703, 19.687], [8.956, 6.611, 16.934], [1.999, 10.099, 16.176], [7.309, 8.332, 21.608], [3.803, 5.609, 21.809], [9.237, 4.752, 15.765], [3.808, 0.363, 21.802], [5.554, 4.497, 22.1], [2.056, 3.122, 23.57], [10.04, 0.076, 17.636], [9.272, 9.867, 19.982], [3.87, 3.033, 18.45], [0.302, 7.084, 23.192], [6.978, 0.386, 17.375], [3.983, 8.37, 19.358], [9.053, 0.676, 23.616], [3.27, 2.914, 15.073], [7.306, 5.609, 21.808], [2.051, 4.496, 22.098], [3.806, 3.085, 21.612], [8.636, 8.592, 16.666], [6.765, 1.572, 17.965], [4.158, 5.359, 15.165], [10.132, 3.856, 15.658], [0.251, 5.396, 17.874], [6.39, 5.712, 17.187], [8.69, 1.633, 15.85], [10.135, 7.334, 15.321], [7.379, 2.718, 17.491], [5.074, 5.417, 17.277], [3.377, 0.787, 17.656], [0.485, 5.979, 13.561], [3.025, 10.049, 17.073], [1.364, 5.386, 17.013], [9.885, 0.072, 14.678], [0.486, 6.396, 14.847], [1.414, 5.878, 15.745], [9.338, 2.214, 19.583]]}, "structure_after_r2SCAN": {"cell_angstrom": [10.5, 10.5, 29.0], "elements": "O O O O O Si Si O Si Si Si Si O O O O O O Si O O O Si O Si Si O Si Si O O O O O O Si O O O O Si O O O O Si Si Si O O O Si Si Si O O O O O O O Si O O O Si O O Si Si O O Hf Hf O Hf Hf O Hf O O O O O Hf O O O O Hf O O Hf Hf Hf Hf Hf O Hf O O Hf Hf O O O O O O O O Hf O O Hf O Hf O O O O O Hf O O Hf O O O O O Hf O O O O Hf O Hf O O O Hf O O B Ag B O B Ag O O O O O B B O B O O", "tags": "111000101010110100111100010011000101110011101011010100111101110001110000212121122211121111122121111122212111222222222221211111122122211121121222111111111111111111", "positions_angstrom": [[7.562, 0.716, 10.064], [1.259, 7.94, 9.86], [9.877, 8.825, 12.925], [3.056, 2.138, 5.497], [9.836, 2.84, 7.79], [6.588, 8.017, 8.747], [9.182, 8.042, 11.652], [6.633, 6.939, 7.543], [2.801, 8.242, 9.514], [5.746, 5.693, 7.055], [5.829, 3.593, 11.59], [9.728, 3.36, 6.236], [9.25, 9.311, 10.617], [3.904, 1.444, 13.271], [7.892, 8.933, 8.592], [2.631, 0.302, 11.289], [4.562, 0.267, 6.664], [6.863, 2.815, 7.73], [6.52, 6.648, 11.622], [1.958, 2.633, 12.153], [6.893, 2.45, 12.066], [6.392, 7.277, 10.144], [1.737, 2.535, 6.331], [1.404, 1.349, 7.407], [3.181, 6.99, 6.91], [0.66, 6.45, 10.101], [0.522, 5.616, 8.739], [4.098, 9.515, 7.531], [9.492, 10.44, 13.014], [3.973, 9.347, 13.091], [2.936, 9.624, 8.683], [5.341, 8.984, 8.42], [10.031, 4.957, 6.361], [0.11, 0.795, 12.251], [1.696, 6.51, 6.509], [1.363, 1.355, 11.364], [3.704, 8.157, 10.822], [2.668, 7.11, 13.044], [3.284, 7.019, 8.545], [5.412, 4.876, 8.416], [3.977, 0.244, 12.253], [0.685, 1.64, 9.893], [6.601, 5.032, 11.537], [1.871, 3.975, 7.099], [4.559, 3.705, 12.553], [6.883, 3.196, 6.135], [1.804, 5.768, 12.716], [3.193, 2.974, 13.268], [3.531, 8.483, 6.408], [2.526, 4.58, 13.465], [0.426, 2.668, 5.375], [3.91, 7.906, 12.395], [5.512, 3.273, 8.53], [0.095, 1.511, 8.362], [9.773, 6.758, 10.862], [7.799, 7.432, 12.24], [1.598, 5.607, 11.125], [0.368, 2.348, 17.887], [6.562, 4.777, 6.006], [5.433, 0.266, 11.49], [7.943, 0.176, 12.582], [8.563, 10.129, 9.395], [9.449, 0.382, 8.265], [4.343, 6.039, 6.33], [8.344, 2.953, 5.528], [6.922, 0.909, 11.551], [5.425, 3.01, 10.11], [5.254, 7.028, 12.561], [0.892, 5.282, 7.201], [4.426, 1.811, 6.288], [4.299, 2.592, 7.711], [5.72, 2.302, 5.44], [6.762, 1.718, 22.977], [-0.24, 3.704, 19.17], [1.51, 0.575, 23.397], [-0.318, 0.672, 19.154], [3.262, 1.725, 22.977], [6.821, 5.269, 18.087], [-0.378, 9.227, 15.881], [1.506, 5.828, 23.405], [-0.241, 2.978, 21.398], [8.51, 8.268, 23.346], [1.995, 4.588, 17.234], [6.123, 8.261, 18.58], [2.106, 2.542, 16.642], [5.014, 0.574, 23.4], [8.461, 4.571, 19.824], [1.409, 9.142, 19.686], [3.17, 8.818, 17.279], [7.637, 9.415, 18.031], [0.334, 3.013, 15.363], [-0.243, 5.504, 21.59], [3.257, 6.978, 22.975], [3.4, 1.259, 19.452], [8.51, 9.636, 21.868], [3.37, 4.942, 18.866], [6.665, 6.738, 19.623], [4.411, 9.928, 19.735], [6.883, 3.316, 19.196], [2.073, 6.669, 19.037], [8.507, 5.826, 23.408], [-0.241, 1.721, 22.978], [5.011, 9.639, 21.872], [5.144, 4.198, 19.818], [5.009, 5.83, 23.404], [1.502, 1.204, 19.894], [6.578, 6.14, 15.988], [1.52, 4.306, 19.838], [6.762, 0.253, 21.58], [5.009, 3.017, 23.352], [8.51, 3.013, 23.36], [1.509, 9.642, 21.868], [1.506, 8.27, 23.34], [-0.242, 8.23, 21.388], [6.76, 6.975, 22.977], [-0.242, 0.256, 21.582], [8.509, 4.385, 21.885], [6.769, 2.976, 21.399], [5.006, 8.271, 23.346], [0.143, 8.036, 17.444], [3.26, 8.23, 21.388], [5.646, 1.617, 19.001], [0.264, 7.532, 19.246], [8.526, 7.202, 18.784], [4.616, 6.595, 19.552], [8.454, 6.467, 16.705], [1.504, 9.905, 15.914], [6.764, 8.225, 21.39], [3.258, 5.503, 21.592], [8.861, 4.561, 15.602], [3.263, 0.256, 21.584], [5.009, 4.391, 21.882], [1.511, 3.016, 23.352], [9.504, -0.059, 17.396], [8.707, 9.779, 19.76], [3.355, 2.918, 18.286], [-0.242, 6.977, 22.974], [6.45, 0.249, 17.174], [3.496, 8.255, 19.137], [8.508, 0.57, 23.398], [3.039, 2.816, 14.98], [6.761, 5.502, 21.591], [1.506, 4.389, 21.881], [3.261, 2.978, 21.395], [8.123, 8.435, 16.41], [6.218, 1.438, 17.749], [3.861, 5.471, 15.05], [9.793, 3.715, 15.448], [-0.201, 5.367, 17.71], [5.914, 5.559, 17.007], [8.142, 1.652, 15.662], [9.666, 7.174, 15.129], [6.815, 2.596, 17.264], [4.593, 5.331, 17.154], [2.791, 0.661, 17.449], [0.342, 6.076, 13.397], [2.504, 9.912, 16.841], [0.937, 5.358, 16.878], [9.497, 0.226, 14.613], [0.17, 6.376, 14.695], [1.051, 5.901, 15.641], [8.791, 2.113, 19.342]]}, "run_times": ["melt and quench of 2 cells with the learned potential PET-MAD, 64 runs (162 atoms): 2,825 to 5,617 s each on 4 vCPUs (AMD EPYC, Intel Xeon).", "r²SCAN relaxation, 127 runs (162 atoms): 125 to 1,172 s each on 16 vCPUs (AMD EPYC, Intel Xeon).", "HSE06 single point, 4 runs (162 atoms): 470 to 717 s each on 16 vCPUs (AMD EPYC, Intel Xeon)."]}